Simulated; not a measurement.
{"formula": "Fe2CuGa", "space_group": "I4/mmm", "property": "Bader charges", "method": {"name": "r²SCAN, with Bader's analysis of the density", "program": "our DFT code", "known_error": "In our tests on over 100 crystals, our DFT code's and VASP's mean charges of an element differed by 0.01 e in the median, and by about 0.3 e at most, in perchlorates, where our DFT code's match a calculation with all the electrons."}, "notes": ["A Bader charge is not an oxidation state: in a salt it's usually smaller, and in an alloy it also counts how the atoms share the space.", "Our own script averages the atoms' charges, and gives any maximum of the density on a bond between two like atoms of a non-metal or metalloid to those atoms.", "Electrons between the atoms, as in an electride, count as an atom's unless the density has a maximum there.", "The remaining notes are on the crystal's structure and ground state.", "r²SCAN puts the magnetic metals Cr, Fe and Co too low in energy beside many of their compounds, so one that has been made can seem unstable, most of all where that element is among its competing phases.", "r²SCAN can give a metal moments that are too large, or that the real one lacks, and can choose the wrong order."], "structure": {"cell": {"a": 3.551, "c": 7.732}, "sites": [["Fe", "4d", 0, 0.5, 0.25], ["Cu", "2a", 0, 0, 0], ["Ga", "2b", 0, 0, 0.5]], "relaxed_in": "r²SCAN", "starting_structure": "a calculated one from the Alexandria database"}, "values": {"mean_charges_e": {"Fe": 0.16, "Cu": -0.34, "Ga": 0.02}, "mean_basin_volumes_Å3": {"Fe": 11.7, "Cu": 12.3, "Ga": 13.0}}, "ground_state": {"method": "r²SCAN", "program": "our DFT code", "energy_above_hull_meV_per_atom": 50, "magnetic_order": "ferromagnetic"}, "run_times": {"this_property": ["Our DFT code, r²SCAN single point with Bader charges (4 atoms, 4,500 k-points, spin-polarised): 1.8 min on 4 vCPUs (Intel Xeon)."]}}